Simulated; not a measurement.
{"material": "amorphous Ge₆₈Ti₃₂ oxide", "family": "optical oxide films and glasses", "design": {"base": "Ge", "second": "Ti", "second_percent": 32, "third": null, "third_percent": 0, "fourth": null, "fourth_percent": 0}, "nominal_atomic_percent": {"Ge": 22.67, "O": 66.67, "Ti": 10.67}, "method": "The learned potential PET-MAD-S 1.6 cooled 6 melts of about 102 atoms (starting temperature 3300 to 4000 K) at 73 to 89 K/ps, with its pressure corrected to DFT's, to 45% of their starting temperature, and then to 300 K in a few ps. r²SCAN+rVV10 then relaxed each glass's atoms and volume at 0 K. Springs kept the hot anions from pairing. So fast a quench leaves more disorder than a real glass has, and the composition may really crystallise or unmix. VASP then calculated the cells in r²SCAN+rVV10 at one k-point, without spin. A cell counts as relaxed if no force is over 0.15 eV/Å. A learned potential proposes how the ions follow a strain or a field, and directions in which it slides are pinned. That can leave one cell's modulus a fifth too high. The moduli are Voigt's averages, an upper bound. Neighbours are counted within 1.32 times the cation's usual distance to its three nearest anions, and their means are over the cations. The mean bond length averages each kind of bond's median. The formation energy is from the elements' crystals and molecules, whose runs had their own cutoff and k-meshes, with no correction. The electrons' responses are plain r²SCAN's. The spectrum is of independent electrons on a finer mesh, with the empty bands raised by HSE06's shift. Tauc's line is fitted where α is 30,000 to 200,000 per cm, and no gap is given where it ends well below the cells' lowest transitions. The index is at 633 nm, from ε∞ in a finite field, with that spectrum's dispersion.", "check_against_measurements": {"summary": "Against measurements on dense films and bulk glasses of oxides and oxynitrides, this method's mean error, and its root-mean-square error in a change, were: density 1% low and 5% (45 cases); Young's modulus 18% low and 21% (29 cases); index 1% high and 3% (34 cases); dielectric constant κ 3% low and 37% (76 cases); Tauc gap 13% low and 23% (31 cases, and 1 with no value). Over amorphous materials of all sorts, they were 1% high and 2% for 50 bond lengths, and 1% high and 13% for 53 coordination numbers. No formation energy or thermal conductivity was compared.", "properties": {"density": {"bar": "met", "least_change_taken_as_resolved": "12%"}, "Young's modulus": {"bar": "missed, with an error in a change of 21% (23% among films), against a bar of 11% and 64% for predicting no change", "least_change_taken_as_resolved": "26%"}, "refractive index": {"bar": "missed, with an error in a change of 4.1% among films, against a bar of 3.5% and 19% for predicting no change", "least_change_taken_as_resolved": "7%"}, "dielectric constant κ": {"bar": "missed, with an error in a change of 37% (45% among films), against a bar of 15% and 90% for predicting no change", "least_change_taken_as_resolved": "57%"}, "Tauc gap": {"bar": "missed, with an error in a change of 23%, against a bar of 9% and 39% for predicting no change", "least_change_taken_as_resolved": "26%"}, "mean bond length": {"bar": "missed, with an error in a change of 2.7% among films, against a bar of 2% and 22% for predicting no change", "least_change_taken_as_resolved": "4%"}, "mean coordination number": {"bar": "missed, with an error in a change of 13% (15% among films), against a bar of 10% and 69% for predicting no change", "least_change_taken_as_resolved": "17%"}}}, "density_g_per_cm3": {"mean": 3.752, "standard_error": 0.074, "cells": 6}, "youngs_modulus_gpa": {"mean": 59.003, "standard_error": 4.082, "cells": 6}, "refractive_index": {"mean": 1.83, "standard_error": 0.028, "cells": 4}, "static_dielectric_constant": {"mean": 9.074, "standard_error": 0.644, "cells": 4}, "tauc_gap_ev": {"mean": 4.705, "standard_error": 0.074, "cells": 4}, "mean_coordination": {"mean": 4.365, "standard_error": 0.063, "cells": 6}, "mean_bond_length_angstrom": {"mean": 1.789, "standard_error": 0.006, "cells": 6}, "formation_energy_ev_per_atom": {"mean": -2.197, "standard_error": 0.005, "cells": 6}, "reuss_lower_bound_on_youngs_modulus_gpa": 49.65, "neighbours": {"Ge": {"O": {"number": 4.138, "median_distance_angstrom": 1.755}}, "O": {"Ge": {"number": 1.406, "median_distance_angstrom": 1.755}, "Ti": {"number": 0.776, "median_distance_angstrom": 1.849}}, "Ti": {"O": {"number": 4.846, "median_distance_angstrom": 1.849}}}, "spectrum": {"note": "Near and below the gap it includes the defect states that so fast a quench leaves.", "photon_energy_ev": [3.7, 4.2, 4.7, 5.2, 5.7, 6.2, 6.7, 7.2, 7.7], "epsilon_2": [0.0, 0.002, 0.035, 0.481, 1.669, 2.471, 2.98, 3.024, 2.933]}, "notes_on_the_results": {"remarks": ["HSE06's highest filled and lowest empty levels at Γ, which may be a defect's, lie 4.20, 4.51, 4.49, 4.53 eV apart in the cells. It puts the six levels on each side of the gap 1.28 eV further apart, on average, than r²SCAN does.", "Tauc's line is fitted to the cells' mean r²SCAN spectrum of independent electrons, raised by that much, where α is 30,000 to 200,000 cm⁻¹. α first reaches 10,000 cm⁻¹ at 4.85 eV and 100,000 cm⁻¹ at 5.35 eV.", "The cells' own indices are 1.894, 1.857, 1.785, 1.781, and those cells' mean density is 3.733 g/cm³."]}, "run_times": ["melt and quench on the learned potential PET-MAD-S 1.6 (with VASP's single points, to correct its pressure), 6 runs (99 to 102 atoms): 8,026 to 13,205 s each on 4 vCPUs (AMD EPYC, Intel Xeon).", "r²SCAN+rVV10 relaxation in VASP, 6 runs (99 to 102 atoms): 770 to 2,484 s each on 16 vCPUs (AMD EPYC, Intel Xeon).", "r²SCAN response to a field in VASP, 4 runs (99 to 102 atoms): 3,404 to 4,542 s each on 16 vCPUs (AMD EPYC, Intel Xeon).", "r²SCAN response to a field in VASP (again, by damped steps, as the Born charges had missed their sum rule), 2 runs (102 atoms): 3,865 to 5,118 s each on 16 vCPUs (AMD EPYC).", "r²SCAN+rVV10 force constants in VASP, 4 runs (99 to 102 atoms): 1,829 to 2,893 s each on 16 vCPUs (AMD EPYC).", "r²SCAN+rVV10 elastic constants in VASP, 6 runs (99 to 102 atoms): 1,971 to 3,104 s each on 16 vCPUs (AMD EPYC, Intel Xeon).", "HSE06 levels in VASP, 4 runs (99 to 102 atoms): 300 to 477 s each on 16 vCPUs (AMD EPYC, Intel Xeon).", "r²SCAN optical spectrum in VASP, 4 runs (99 to 102 atoms): 784 to 1,303 s each on 16 vCPUs (AMD EPYC, Intel Xeon)."]}